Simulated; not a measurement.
{"series": "elimination from an adsorbed fragment, as the crystal changes (reaction: SiH₂CH₃* + H* → SiH₂* + CH₄(g); face: (001)-2×1; cover of the other sites: H; site: neighbouring atoms of two dimers in one row)", "what_changes": "the crystal", "about": "These values are gathered from the members' own records, and the series may have further members that aren't given here. A pair of members is compared in the methods that have both. The methods disagree on it if two put it in opposite orders, each by more than any stated margin, and it's otherwise too close to tell if one is within that margin. Signs are counted likewise. A percentage is null where the mean size is within the margin. Agreement between methods doesn't show that they're right.", "quantities": [{"quantity": "the barrier from the lowest earlier minimum on the surface to the saddle, in eV", "methods_and_checks": ["Plane-wave PAW DFT on slabs in the DFT code, with no zero-point terms. A learned potential proposed the structures, r²SCAN+rVV10 converged them, and any other method is a single point on those. This sort of step hasn't been checked against measurements. Where 17 of our saddles' energies from the gas were set against experiments, mostly for small molecules on silicon and metals, r²SCAN+rVV10 was off by 0.38 eV on average (70% of their mean size), and too low in 16. On the same structures the error was 0.30 eV (55%) in rev-vdW-DF2, 0.28 eV (51%) in RPBE. RPBE has no dispersion term, so can put a state that dispersion binds, as it does a large adsorbed molecule, far too high. The methods' agreement is therefore also counted without it. A value “on a cluster” is a hybrid's on the slab, corrected to the named method on a cluster that is cut from it, and so isn't independent of that hybrid's."], "members": [{"member": "Ge, at neighbouring atoms of two dimers in one row (Ge–SiH₂CH₃ and Ge–H)", "note": "Its own record lists a doubt.", "r²SCAN+rVV10": 2.46, "HSE06-D3(BJ)": 2.46, "rev-vdW-DF2": 2.24, "RPBE": 2.49, "ωB97M-V on a cluster": 2.7}, {"member": "Si, at neighbouring atoms of two dimers in one row (Si–SiH₂CH₃ and Si–H)", "note": "Its own record lists a doubt.", "r²SCAN+rVV10": 2.89, "CCSD(T) on a cluster": 3.13, "HSE06-D3(BJ)": 2.82, "rev-vdW-DF2": 2.73, "RPBE": 2.93, "ωB97M-V": 3.07}], "agreement": {"margin": 0.03, "all methods but RPBE and ωB97M-V on a cluster and CCSD(T) on a cluster": {"on_each_member's_sign": {"agree": 2, "disagree": 0}, "on_each_pair's_order": {"agree": 1, "disagree": 0}}, "all methods": {"on_each_member's_sign": {"agree": 2, "disagree": 0}, "on_each_pair's_order": {"agree": 1, "disagree": 0}}, "HSE06-D3(BJ) against r²SCAN+rVV10": {"on_each_member's_sign": {"agree": 2, "disagree": 0}, "on_each_pair's_order": {"agree": 1, "disagree": 0}, "mean_difference": -0.035, "mean_absolute_difference_as_percent_of_the_mean_size": 1.3, "mean_absolute_difference_in_changes_between_members_as_percent_of_their_mean_size": 16.3}, "rev-vdW-DF2 against r²SCAN+rVV10": {"on_each_member's_sign": {"agree": 2, "disagree": 0}, "on_each_pair's_order": {"agree": 1, "disagree": 0}, "mean_difference": -0.19, "mean_absolute_difference_as_percent_of_the_mean_size": 7.1, "mean_absolute_difference_in_changes_between_members_as_percent_of_their_mean_size": 14.0}, "RPBE against r²SCAN+rVV10": {"on_each_member's_sign": {"agree": 2, "disagree": 0}, "on_each_pair's_order": {"agree": 1, "disagree": 0}, "mean_difference": 0.035, "mean_absolute_difference_as_percent_of_the_mean_size": 1.3, "mean_absolute_difference_in_changes_between_members_as_percent_of_their_mean_size": 2.3}}}, {"quantity": "the largest rise on the whole way from the reactants to the products, any desorption included, in eV", "methods_and_checks": ["Plane-wave PAW DFT on slabs in the DFT code, with no zero-point terms. A learned potential proposed the structures, r²SCAN+rVV10 converged them, and any other method is a single point on those. This sort of step hasn't been checked against measurements. Where 17 of our saddles' energies from the gas were set against experiments, mostly for small molecules on silicon and metals, r²SCAN+rVV10 was off by 0.38 eV on average (70% of their mean size), and too low in 16. On the same structures the error was 0.30 eV (55%) in rev-vdW-DF2, 0.28 eV (51%) in RPBE. RPBE has no dispersion term, so can put a state that dispersion binds, as it does a large adsorbed molecule, far too high. The methods' agreement is therefore also counted without it. A value “on a cluster” is a hybrid's on the slab, corrected to the named method on a cluster that is cut from it, and so isn't independent of that hybrid's."], "members": [{"member": "Ge, at neighbouring atoms of two dimers in one row (Ge–SiH₂CH₃ and Ge–H)", "note": "Its own record lists a doubt.", "r²SCAN+rVV10": 2.46, "HSE06-D3(BJ)": 2.46, "rev-vdW-DF2": 2.24, "RPBE": 2.49, "ωB97M-V on a cluster": 2.7}, {"member": "Si, at neighbouring atoms of two dimers in one row (Si–SiH₂CH₃ and Si–H)", "note": "Its own record lists a doubt.", "r²SCAN+rVV10": 2.89, "CCSD(T) on a cluster": 3.13, "HSE06-D3(BJ)": 2.82, "rev-vdW-DF2": 2.73, "RPBE": 2.93, "ωB97M-V": 3.07}], "agreement": {"margin": 0.03, "all methods but RPBE and ωB97M-V on a cluster and CCSD(T) on a cluster": {"on_each_member's_sign": {"agree": 2, "disagree": 0}, "on_each_pair's_order": {"agree": 1, "disagree": 0}}, "all methods": {"on_each_member's_sign": {"agree": 2, "disagree": 0}, "on_each_pair's_order": {"agree": 1, "disagree": 0}}, "HSE06-D3(BJ) against r²SCAN+rVV10": {"on_each_member's_sign": {"agree": 2, "disagree": 0}, "on_each_pair's_order": {"agree": 1, "disagree": 0}, "mean_difference": -0.035, "mean_absolute_difference_as_percent_of_the_mean_size": 1.3, "mean_absolute_difference_in_changes_between_members_as_percent_of_their_mean_size": 16.3}, "rev-vdW-DF2 against r²SCAN+rVV10": {"on_each_member's_sign": {"agree": 2, "disagree": 0}, "on_each_pair's_order": {"agree": 1, "disagree": 0}, "mean_difference": -0.19, "mean_absolute_difference_as_percent_of_the_mean_size": 7.1, "mean_absolute_difference_in_changes_between_members_as_percent_of_their_mean_size": 14.0}, "RPBE against r²SCAN+rVV10": {"on_each_member's_sign": {"agree": 2, "disagree": 0}, "on_each_pair's_order": {"agree": 1, "disagree": 0}, "mean_difference": 0.035, "mean_absolute_difference_as_percent_of_the_mean_size": 1.3, "mean_absolute_difference_in_changes_between_members_as_percent_of_their_mean_size": 2.3}}}, {"quantity": "the reaction energy, in eV", "methods_and_checks": ["Plane-wave PAW DFT on slabs in the DFT code, with no zero-point terms. A learned potential proposed the structures, r²SCAN+rVV10 converged them, and any other method is a single point on those. This sort of step hasn't been checked against measurements. Where 17 of our saddles' energies from the gas were set against experiments, mostly for small molecules on silicon and metals, r²SCAN+rVV10 was off by 0.38 eV on average (70% of their mean size), and too low in 16. On the same structures the error was 0.30 eV (55%) in rev-vdW-DF2, 0.28 eV (51%) in RPBE. RPBE has no dispersion term, so can put a state that dispersion binds, as it does a large adsorbed molecule, far too high. The methods' agreement is therefore also counted without it. A value “on a cluster” is a hybrid's on the slab, corrected to the named method on a cluster that is cut from it, and so isn't independent of that hybrid's."], "members": [{"member": "Ge, at neighbouring atoms of two dimers in one row (Ge–SiH₂CH₃ and Ge–H)", "note": "Its own record lists a doubt.", "r²SCAN+rVV10": 0.85, "HSE06-D3(BJ)": 0.88, "rev-vdW-DF2": 0.65, "RPBE": 0.44}, {"member": "Si, at neighbouring atoms of two dimers in one row (Si–SiH₂CH₃ and Si–H)", "note": "Its own record lists a doubt.", "r²SCAN+rVV10": 1.01, "HSE06-D3(BJ)": 1.02, "rev-vdW-DF2": 0.91, "RPBE": 0.67, "ωB97M-V": 1.16}], "agreement": {"margin": 0.03, "all methods but RPBE": {"on_each_member's_sign": {"agree": 2, "disagree": 0}, "on_each_pair's_order": {"agree": 1, "disagree": 0}}, "all methods": {"on_each_member's_sign": {"agree": 2, "disagree": 0}, "on_each_pair's_order": {"agree": 1, "disagree": 0}}, "HSE06-D3(BJ) against r²SCAN+rVV10": {"on_each_member's_sign": {"agree": 2, "disagree": 0}, "on_each_pair's_order": {"agree": 1, "disagree": 0}, "mean_difference": 0.02, "mean_absolute_difference_as_percent_of_the_mean_size": 2.2, "mean_absolute_difference_in_changes_between_members_as_percent_of_their_mean_size": 12.5}, "rev-vdW-DF2 against r²SCAN+rVV10": {"on_each_member's_sign": {"agree": 2, "disagree": 0}, "on_each_pair's_order": {"agree": 1, "disagree": 0}, "mean_difference": -0.15, "mean_absolute_difference_as_percent_of_the_mean_size": 16.1, "mean_absolute_difference_in_changes_between_members_as_percent_of_their_mean_size": 62.5}, "RPBE against r²SCAN+rVV10": {"on_each_member's_sign": {"agree": 2, "disagree": 0}, "on_each_pair's_order": {"agree": 1, "disagree": 0}, "mean_difference": -0.375, "mean_absolute_difference_as_percent_of_the_mean_size": 40.3, "mean_absolute_difference_in_changes_between_members_as_percent_of_their_mean_size": 43.8}}}]}